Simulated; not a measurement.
{"formula": "Sr2ZnPN", "space_group": "P2_1/m", "property": "spin–orbit splittings at the band edges", "method": {"name": "r²SCAN with spin–orbit coupling", "program": "dft", "known_error": "In our tests on 11 semiconductors with no atom heavier than tellurium, r²SCAN's split-off energies were typically 5% under the measured ones (in Carrier and Wei, arXiv:cond-mat/0403409), while its gaps are usually too narrow, and its spin splittings have had only one test against measurement (Sakano et al., arXiv:1205.3005)."}, "notes": ["The bands, and so the gap, were made self-consistent with spin–orbit coupling, with no atom moved.", "The crystal has an inversion, which with time reversal keeps every level twofold, so no band's spins are split.", "Coordinates of k are in the reciprocal axes of the conventional cell.", "The remaining notes are on the crystal's structure and ground state.", "The gap in r²SCAN is typically 20 to 30% too narrow, by our tests."], "values": {"r²SCAN_gap_without_the_coupling_eV": 1.2, "r²SCAN_gap_with_the_coupling_eV": 1.19, "valence_top_at": "Γ", "conduction_bottom_at": "near k = (0.33, 0.5, −0.29)", "valence_spin_splitting_meV": 0, "valence_spin_splitting_coefficient_α_eV_Å": 0, "conduction_spin_splitting_meV": 0, "conduction_spin_splitting_coefficient_α_eV_Å": 0}, "structure": {"cell": {"a": 6.794, "b": 3.947, "c": 8.505, "beta": 108}, "sites": [["Sr", "2e", 0.1826, 0.25, 0.3794], ["Sr", "2e", 0.2042, 0.25, 0.966], ["Zn", "2e", 0.5281, 0.25, 0.7475], ["P", "2e", 0.6753, 0.25, 0.3003], ["N", "2e", 0.824, 0.25, 0.8264]], "relaxed_in": "r²SCAN", "starting_structure": "a calculated one from the Alexandria database"}, "ground_state": {"method": "r²SCAN", "program": "dft", "energy_above_hull_meV_per_atom": 0, "magnetic_order": "none"}, "notes_on_the_results": {"notes": ["Without the coupling, neither edge is a threefold level that lies clear of the other bands, so no split-off energy is given."]}, "run_times": {"this_property": ["r²SCAN+SOC single point with band energies (10 atoms, 48 k-points, with a search for the band edges over many further k-points): 12 s on 16 vCPUs (AMD EPYC)."]}}